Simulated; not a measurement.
{"formula": "Zn4As2P", "space_group": "Fd-3m", "property": "electric field gradients and quadrupole couplings", "method": {"name": "r²SCAN", "program": "dft", "known_error": "In our tests on 74 crystals, 83 quadrupole couplings of various elements lay typically 10% from the measured ones, and within 25% four times in five, though small ones can be far off."}, "notes": ["The gradients are for atoms at rest. Vzz is the tensor's principal value of largest size. A coupling is the size of eQVzz/h, for the isotope's tabulated quadrupole moment Q (Stone, IAEA, INDC(NDS)-0833, 2021)."], "caution": "Some of these results are doubtful; see the notes after them.", "structure": {"origin_choice": 2, "cell": {"a": 10.36}, "sites": [["Zn", "32e", 0.2459, 0.2459, 0.2459], ["As", "16c", 0, 0, 0], ["P", "8b", 0.375, 0.375, 0.375]], "relaxed_in": "r²SCAN", "starting_structure": "a calculated one from the Alexandria database"}, "values": {"sites": {"Zn": {"Vzz_1e21_V_per_m2": -7.53, "asymmetry": 0.0, "isotope": "67Zn", "quadrupole_coupling_size_MHz": 22.2, "highest_NQR_line_MHz": 6.66}, "As": {"Vzz_1e21_V_per_m2": 7.93, "asymmetry": 0.0, "Vzz_axis": "along ⟨111⟩", "isotope": "75As", "quadrupole_coupling_size_MHz": 59.6, "highest_NQR_line_MHz": 29.8}, "P": {"Vzz_1e21_V_per_m2": 0.0}}}, "ground_state": {"method": "r²SCAN", "program": "dft", "energy_above_hull_meV_per_atom": 97, "magnetic_order": "none"}, "notes_on_the_results": {"notes": ["Among the atoms of As, Vzz lies along 4 different directions.", "By Löwdin's projections, As's p orbital along the axis of Vzz holds 1.40 electrons, and the two across it 1.57 each on average. These counts move charge from anions to cations, so they compare only between sites with like neighbours, and to about 0.03 electron. In our tests an imbalance of under 0.2 electron followed the gradient poorly.", "At Zn, a coarser mesh of k-points may change the gradient by up to a quarter, or by 0.04 × 10²¹ V/m² where it is small."]}, "run_times": {"this_property": ["r²SCAN single point with electric field gradients, 2 runs (14 atoms): 24 s (7×7×7 k-mesh) and 29 s (9×9×9 k-mesh) on 4 vCPUs (Intel Xeon).", "r²SCAN single point (14 atoms, 7×7×7 k-mesh): 29 s on 4 vCPUs (Intel Xeon).", "Together these used 5.5 vCPU-minutes."]}}